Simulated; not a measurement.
{"formula": "SrSiO3", "space_group": "P-1", "property": "point defect", "of": {"defect": "Cl on O's site", "site": ["O", "2i", 0.1335, 0.6034, 0.0554]}, "method": {"name": "r²SCAN supercell at one k-point, searched from several starting structures in PBEsol, relaxed in VASP, given its energies by single points in our DFT code, corrected for its size, and set against HSE06's band edges", "program": "VASP 6.6.1 for the supercells' structures, with our DFT code for their energies, our DFT code for the band edges and the permittivity, and pydefect 0.10.1 for the correction", "known_error": "Twenty donors' levels were 0.15 eV from measured ones on average, but the seven deeper than 0.1 eV were 0.4 off and the worst 1.4; formation energies were 0.5 eV off for Schottky and Frenkel pairs, nearly all in halides, and a like calculation of neutral oxygen vacancies was 0.8 eV off. All those tests but the oxygen vacancies' had VASP's energies for the supercells, and not our DFT code's. The cells weren't relaxed again in our DFT code, which would usually change the energies only slightly. A capture's relaxation and emission peak are more sensitive to that."}, "notes": ["The remaining notes are on the crystal's structure and ground state.", "A real form can lie above another if it is made at high pressure or temperature. DFT can also misrank two forms, as r²SCAN puts rutile above anatase, and hcp Co above bcc.", "The gap in r²SCAN is typically 20 to 30% too narrow, by our tests."], "caution": "Some of these results are doubtful; see the notes after them.", "structure": {"cell": {"a": 6.944, "b": 6.957, "c": 9.705, "alpha": 69.54, "beta": 83.24, "gamma": 75.49}, "sites": [["Sr", "2i", 0.0789, 0.4124, 0.3373], ["Sr", "2i", 0.2402, 0.251, 0.9976], ["Sr", "2i", 0.4127, 0.7704, 0.349], ["Si", "2i", 0.0445, 0.0179, 0.7044], ["Si", "2i", 0.2691, 0.7698, 0.9786], ["Si", "2i", 0.3849, 0.6636, 0.7071], ["O", "2i", 0.0318, 0.7413, 0.3943], ["O", "2i", 0.1335, 0.6034, 0.0554], ["O", "2i", 0.1363, 0.1009, 0.2611], ["O", "2i", 0.1373, 0.9937, 0.862], ["O", "2i", 0.2342, 0.8939, 0.622], ["O", "2i", 0.2731, 0.4756, 0.7377], ["O", "2i", 0.3822, 0.8371, 0.0824], ["O", "2i", 0.4254, 0.3718, 0.4004], ["O", "2i", 0.4403, 0.6866, 0.8612]], "relaxed_in": "r²SCAN", "starting_structure": "a calculated one from the Materials Project"}, "values": {"host_band_gap_eV": 6.19, "stable_charges": [1, -1], "transition_levels": [{"charges": "+1/-1", "above_valence_band_eV": 4.92, "below_conduction_band_eV": 1.27}], "formation_energy_with_fermi_level_at_valence_band_top_eV": {"+1": -1.96, "0": 3.42, "-1": 7.89}, "formation_energy_with_fermi_level_in_mid_gap_eV": 1.14, "growth_for_these_energies": {"favours_the_defect": "most", "chemical_potentials_from_elements_at_0_K_eV": {"Cl": -3.04, "O": -4.53}, "in_equilibrium_with": ["elemental Si", "solid SiO₂ from the Materials Project", "solid Sr₂SiO₃Cl₂ from the Materials Project"]}, "capture_of_a_carrier": {"charge_before": -1, "captures": "hole", "zero_phonon_line_eV": 4.47, "relaxation_energy_eV": 2.72, "mean_phonon_energy_meV": null, "huang_rhys_factor": null, "classical_barrier_to_nonradiative_capture_eV": null, "emission_peak_if_radiative_eV": 1.75, "emission_width_at_300_K_eV": 0.98}}, "ground_state": {"method": "r²SCAN", "program": "our DFT code", "energy_above_hull_meV_per_atom": 16, "magnetic_order": "none"}, "notes_on_the_results": {"notes": ["Charges from +1 to −1 were calculated, in a supercell of 90 atoms whose images lie 11.0 Å apart. There, at one mean-value k-point, away from Γ, VASP relaxed 13 defect structures with PBEsol, and then, with r²SCAN, the best at each charge that the defect held. A relaxation stops, often at its first step in the second functional, once it is predicted to gain under 4 meV more in the first or 8 meV in the second, and that gain is counted. One that runs out of steps may have up to 50 meV left. The size correction (after Kumagai and Oba) uses a static permittivity of 7.7 to 8.3 by axis. Of three sites it is on the one that is lowest at a charge of +1, by 0.54 and 1.32 eV in PBEsol. Its other charges were started only there, and on another site its levels may differ. Of the nine sites that O has, only three were calculated.", "Aligned by the mean electrostatic potential, HSE06's valence-band top lies 0.81 eV below r²SCAN's, and its conduction-band bottom 0.23 eV above r²SCAN's, whose gap is 5.15 eV with the supercell's settings. Unless it is said below, a deep level stays put while those edges move, so its depth changes by that edge's shift.", "The formation energies and levels are from single points in our DFT code with r²SCAN, at the same k-point, on the structures that VASP relaxed: the perfect cell's and the defect's at charges of +1, 0 and −1. The elements' energies are our DFT code's too, as the chemical potentials are. The structures, the spins, the orbitals that decide which states count and the relaxation that follows a capture are VASP's. So are r²SCAN's own gap and band edges above, and the energy by which the perfect crystal traps a carrier, which therefore compares only roughly with the energies here.", "The level (+1/−1) takes more than one electron at once (negative U), and there the charge 0 lies 0.45 eV higher.", "At a charge of +1, it has 1 Si at 2.08 Å and 3 Sr at 2.87 to 2.91 Å, where O had 1 Si at 1.60 Å and 3 Sr at 2.58 to 2.62 Å. At a charge of −1, it has 3 Si at 2.71 to 3.73 Å, 4 Sr at 2.76 to 3.79 Å and 6 O at 2.81 to 3.21 Å, where O had 2 Si at 1.60 to 3.56 Å, 3 Sr at 2.58 to 2.62 Å and 6 O at 2.71 to 3.31 Å, and lies 0.3 Å off the site, and one O atom has moved 1.7 Å away from the defect's site.", "At a charge of −1 the defect can capture a hole from the valence-band top, which frees 4.47 eV. The atoms then rearrange, by 10.0 amu^½ Å in mass-weighted distance, and give 2.72 eV to phonons, so the emission peaks at 1.75 eV. Of that relaxation, 0.39 eV is the correction for the cell's size, mostly for the ions' polarisation beyond it. The motion and its forces are only those within the cell. An atom moves by 1.5 Å or more, so that distance is too long if a like site lies nearer. By the forces that set off that motion, the phonons' mean energy is 44 meV, and so the Huang–Rhys factor is 62. That makes the band 0.81 eV wide at half its height in the cold, and 0.98 eV at 300 K. The two states' parabolas cross 0.28 eV up, which is the classical barrier to capture without light. Any error in HSE06's gap passes into these energies. This capture is at the level (0/−1), 4.47 eV above the valence-band top and 1.72 eV below the conduction-band bottom. That isn't among the levels above, since the state at a charge of 0 misses being stable by 0.45 eV where it comes nearest. In that state, with one unpaired electron and 81% of the atoms' spin on one Si and three O, it has 1 Si at 2.54 Å, 3 Sr at 2.79 to 2.87 Å and 4 O at 2.86 to 3.08 Å, where O had 1 Si at 1.60 Å, 3 Sr at 2.58 to 2.62 Å and 4 O at 2.71 to 3.15 Å, and one Si atom has moved 1.0 Å away from the defect's site. One pair of parabolas doesn't describe so long a move, so the phonons' energy, the Huang–Rhys factor and the barrier can't be trusted. The hole is taken from its band's edge, though by this method it first traps itself in this crystal, by 0.95 eV, which would lower the zero-phonon line by as much. In our tests in GaN, this method's emission peaks were 0.15 to 0.9 eV too low.", "Cl₂ and O₂ are taken as no richer than at 1000 K and 1 bar, and all else is at 0 K. With the Fermi level less than 1.96 eV above the valence-band top its energy is below zero, so it would form until it had pushed the Fermi level back.", "Only the nearest neighbours are listed, so longer bonds may be left out. HSE06 often makes so wide a gap too narrow, by a few tenths of an eV or, in the widest, by over 2 eV, so levels may lie further from one edge or both than is given, and one just inside the true gap may be missed. The edges' error also passes into the formation energies of charged states, and of those with a shallow or localised carrier.", "The remaining notes are on the crystal's structure and ground state.", "The crystal lies 16 meV per atom above another structure of this formula, a measured one (COD 2006166) in space group C2/c."]}, "run_times": {"this_property": ["Our DFT code, r²SCAN single point (30 atoms, 24 k-points): 8 s on 16 vCPUs (AMD EPYC).", "Our DFT code, r²SCAN single point, 4 runs (90 atoms, 1 k-point): from 46 s to 1.9 min (spin-polarised) on 4 vCPUs (Intel Xeon), summing to 4.9 min.", "Our DFT code, HSE06 single point with band energies (30 atoms, 18 k-points, bands at 3 k-points): 2.3 min on 16 vCPUs (AMD EPYC).", "Our DFT code, r²SCAN single point with band energies (30 atoms, 60 k-points, bands at 4 k-points): 12 s on 16 vCPUs (AMD EPYC).", "Our DFT code, r²SCAN DFPT Γ-point phonons, permittivity and Born charges with their ground state (30 atoms, 24 k-points, further k-points of its own for the field's response): 94 s on 16 vCPUs (AMD EPYC).", "pydefect, finite-size charge corrections, 13 runs: 2 to 3 s each on 4 vCPUs, summing to 30 s.", "Its runs, timed or not, include those on the perfect crystal, and any on an element, but not those behind its hull of competing phases."]}}